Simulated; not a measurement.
{"formula": "Ba3Mg2In9", "space_group": "Immm", "property": "electric field gradients and quadrupole couplings", "method": {"name": "r²SCAN", "program": "dft", "known_error": "In our tests on 74 crystals, 83 quadrupole couplings of various elements lay typically 10% from the measured ones, and within 25% four times in five, though small ones can be far off."}, "notes": ["The gradients are for atoms at rest. Vzz is the tensor's principal value of largest size. A coupling is the size of eQVzz/h, for the isotope's tabulated quadrupole moment Q (Stone, IAEA, INDC(NDS)-0833, 2021). A site's number counts its element's sites in the structure's order.", "Spin–orbit coupling is left out, which can move the gradients at and beside In. In our tests it moved some heavy elements' by next to nothing, and Bi's in Bi₂Se₃ by over half."], "caution": "Some of these results are doubtful; see the notes after them.", "structure": {"cell": {"a": 5.041, "b": 10.885, "c": 14.916}, "sites": [["Ba", "2a", 0, 0, 0], ["Ba", "4i", 0, 0, 0.3006], ["Mg", "4h", 0, 0.1895, 0.5], ["In", "2d", 0.5, 0, 0.5], ["In", "8l", 0, 0.2819, 0.144], ["In", "8l", 0, 0.3633, 0.3416]], "relaxed_in": "r²SCAN", "starting_structure": "a calculated one from the Alexandria database"}, "values": {"sites": {"Ba1": {"Vzz_1e21_V_per_m2": 1.91, "asymmetry": 0.7, "isotope": "137Ba", "quadrupole_coupling_size_MHz": 10.9, "highest_NQR_line_MHz": 5.88}, "Ba2": {"Vzz_1e21_V_per_m2": -4.42, "asymmetry": 0.02, "isotope": "137Ba", "quadrupole_coupling_size_MHz": 25.2, "highest_NQR_line_MHz": 12.6}, "Mg": {"Vzz_1e21_V_per_m2": 0.28, "asymmetry": 0.55, "isotope": "25Mg", "quadrupole_coupling_size_MHz": 1.37, "highest_NQR_line_MHz": 0.39}, "In1": {"Vzz_1e21_V_per_m2": -4.68, "asymmetry": 0.72, "Vzz_axis": "along a", "isotope": "115In", "quadrupole_coupling_size_MHz": 87.3, "highest_NQR_line_MHz": 13.9}, "In2": {"Vzz_1e21_V_per_m2": 7.45, "asymmetry": 0.72, "Vzz_axis": "at 78° to its shortest bond (to In)", "isotope": "115In", "quadrupole_coupling_size_MHz": 139, "highest_NQR_line_MHz": 22.2}, "In3": {"Vzz_1e21_V_per_m2": 2.36, "asymmetry": 0.79, "Vzz_axis": "at 41° to its shortest bond (to In)", "isotope": "115In", "quadrupole_coupling_size_MHz": 44.0, "highest_NQR_line_MHz": 6.95}}}, "ground_state": {"method": "r²SCAN", "program": "dft", "energy_above_hull_meV_per_atom": 33, "magnetic_order": "none"}, "notes_on_the_results": {"notes": ["At In3, a coarser mesh of k-points changes the gradient by 7%.", "By Löwdin's projections, In1's p orbital along the axis of Vzz holds 1.01 electrons, and the two across it 0.73 each on average; In2's p orbital along the axis of Vzz holds 0.66 electrons, and the two across it 0.75 each on average; In3's p orbital along the axis of Vzz holds 0.71 electrons, and the two across it 0.77 each on average. These counts move charge from anions to cations, so they compare only between sites with like neighbours, and to about 0.03 electron. In our tests such counts followed large changes of a gradient, but not always those of about 10%.", "At Ba1, Ba2 and Mg, a coarser mesh of k-points may change the gradient by up to a quarter, or by 0.04 × 10²¹ V/m² where it is small."]}, "run_times": {"this_property": ["r²SCAN single point with electric field gradients, 2 runs (14 atoms): 13 s (288 k-points) and 19 s (432 k-points) on 16 vCPUs (AMD EPYC).", "r²SCAN single point (14 atoms, 288 k-points): 25 s on 16 vCPUs (AMD EPYC).", "Together these used 15 vCPU-minutes."]}}